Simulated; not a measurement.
{"material": "amorphous SiO₂/largely crystalline HfO₂ with an oxide layer of 50% Ge and 50% Ho", "family": "dipole layers between amorphous silica and largely crystalline hafnia", "design": {"dopant": "Ho", "codopant": "Ge", "share": 50}, "added_cations_1e14_per_cm2": {"Ge": 3.63, "Ho": 3.63}, "method": "Learned potentials made this structure. NEP89 quenched the two films, and PET-MAD relaxed them, and then, with every mass set to 25 u, melted the middle of the stack at 5000 K, held it at 3200 K for 4.5 ps, cooled it to 1400 K in 9 ps and then to 100 K, and relaxed it. r²SCAN in our DFT code at 500 eV (PAW, Γ point, dipole correction) then relaxed it for up to 12 steps, towards 0.12 eV/Å. Atoms tagged 0 stayed where the potentials put them, and those tagged 2 moved as one body. The undoped stacks' and crystalline oxides' values were calculated beforehand in our DFT code, with the same PAW files. A threshold shift is the vacuum step of a blank, which is the same stack with a layer of HfO₂, less this stack's. The learned potential is poor for open 4f shells, so it melted Y in place of Ho, and only the DFT relaxation tells the two apart. There Ho is trivalent, with its 4f electrons held in the core, so their levels are left out of the gap.", "check_against_measurements": "This method missed its check: for six elements, differences between mean shifts were 0.32 V off, where 0.25 was allowed and predicting no change gives 0.44. That supports a large change's direction, and not its size. The other quantities are unchecked. No measured shift was compared for Ge. No measured shift was compared for Ho.", "limits": "There is no silicon channel, gate metal or fixed charge, and the layer was put at the interface by hand. The potentials have no explicit long-range electrostatics. PET-MAD's energies favour large dipoles more than r²SCAN's do, so it probably exaggerates differences between layers. The slab's free faces can set its gap. The melt's height is fixed by an assumed volume for each oxide, which the added thickness mostly repeats.", "note": "This is one small glass. Its step scatters from glass to glass by 0.6 to 1.2 V, depending on the layer, so only the mean of many is a prediction. A state's shares are as our DFT code divides it among the atoms, and another division would give other shares.", "caution": "Some of these results are doubtful; see the notes after them.", "zero_of_the_shifts": "The blank only adds HfO₂ to HfO₂, which should shift nothing, yet its vacuum step lies 0.26 ± 0.05 V from that of the stack with no layer, for an unknown cause. So the zero of these shifts is unsure by about that much, and those from the blank were mostly more negative than the measured ones. This layer's mean shift is negative from the blank and positive from the stack with no layer, so the calculation doesn't show which way it moves a threshold.", "threshold_shift_of_all_cells_V": {"mean": -0.225, "standard_error": 0.069, "cells": 126, "mean_from_the_stack_with_no_layer": 0.033}, "r2SCAN": {"vacuum_step_hafnia_less_silica_eV": -1.735, "slab_gap_eV": 3.8, "highest_filled_state_shares": {"O": 0.94, "Si": 0.01, "Hf": 0.03, "Ho": 0.01, "Ge": 0.0}, "lowest_empty_state_shares": {"O": 0.4, "Si": 0.0, "Hf": 0.6, "Ho": 0.0, "Ge": 0.0}, "threshold_shift_V": -0.126, "largest_force_left_eV_per_angstrom": 0.085, "dopants": {"Ge": {"effective_coordination_number": 3.96, "oxygen_bond_angstrom": 1.756, "share_of_its_oxygens_on_Si": 0.27, "share_of_its_oxygens_on_Hf": 0.67}, "Ho": {"effective_coordination_number": 5.4, "oxygen_bond_angstrom": 2.259, "share_of_its_oxygens_on_Si": 0.27, "share_of_its_oxygens_on_Hf": 0.73}}, "Si_O_Si_bridges": 42, "oxygens_on_one_Si": 12, "O_O_bonds": 0}, "structure_from_the_learned_potentials": {"cell_angstrom": [10.5, 10.5, 29.0], "elements": "O O O O Si O Si O O O O O Si O O Si Si Si O Si Si O O O Si O Si O O Si O O O Si O O O O O Si Si O O Si O O O O O Si Si O O O O O O Si Si O Si O O O Si Si O O Si O O Si O Hf Hf O O O O O O O O O O O O Hf O O Hf Hf O O O Hf Hf O O Hf O Hf Hf O Hf Hf Hf Hf O O Hf O Hf O O O O O O O O O O Hf O O O O Hf Hf Hf Hf O O O O Hf O Hf O O Hf O O Ho O O O O Ge O Ho Ge O O Ge O O O O O Ho O Ge O Ho", "tags": "0100111100100001010001101111000100100000111011001000101111110001101011012121122222111221122212221112111211211122221211112111212221121222222121111111111111111111111111", "positions_angstrom": [[7.958, 3.794, 7.59], [6.01, 8.588, 10.064], [5.118, 6.359, 5.29], [9.864, 5.05, 6.04], [2.866, 9.644, 9.55], [1.263, 2.963, 10.005], [4.598, 2.41, 12.437], [6.687, 9.935, 12.156], [9.252, 0.925, 7.742], [0.346, 1.408, 5.609], [5.673, 1.679, 11.448], [6.62, 9.999, 7.604], [1.799, 3.466, 8.553], [5.679, 4.941, 7.379], [5.818, 0.955, 5.431], [1.376, 7.568, 11.293], [1.825, 1.175, 6.286], [6.098, 8.498, 11.706], [1.164, 7.209, 6.497], [4.845, 2.131, 5.982], [5.746, 4.946, 5.746], [6.178, 3.619, 9.638], [8.349, 1.447, 12.044], [1.703, 10.051, 6.292], [1.838, 1.777, 10.997], [7.673, 3.596, 15.061], [7.085, 6.062, 10.943], [4.834, 8.033, 12.624], [5.318, 7.782, 7.62], [0.31, 5.913, 7.071], [3.46, 8.271, 5.945], [3.088, 1.915, 12.021], [8.858, 8.914, 8.771], [5.643, 9.071, 8.553], [2.533, 8.638, 10.814], [2.117, 8.838, 8.371], [7.311, 4.863, 5.282], [4.976, 3.59, 5.23], [1.847, 2.175, 7.574], [2.095, 8.552, 6.772], [9.316, 7.455, 9.328], [0.87, 7.87, 12.88], [7.435, 0.545, 9.784], [9.296, 1.217, 6.112], [7.697, 4.86, 11.818], [3.371, 3.994, 9.086], [4.357, 10.012, 8.871], [9.771, 6.56, 8.097], [8.057, 6.548, 9.762], [6.4, 3.652, 8.063], [5.002, 7.804, 6.02], [8.697, 2.614, 5.536], [0.019, 7.662, 10.394], [8.28, 0.032, 5.563], [9.904, 0.258, 10.249], [9.884, 9.989, 12.826], [3.513, 6.477, 14.51], [8.821, 0.029, 9.054], [9.792, 0.72, 11.806], [1.904, 6.077, 11.51], [6.719, 10.214, 5.967], [3.318, 1.574, 5.708], [5.481, 2.404, 7.492], [0.599, 1.628, 12.042], [0.208, 9.057, 13.85], [8.514, 4.124, 6.094], [2.236, 0.56, 9.997], [6.064, 8.851, 5.342], [7.01, 0.813, 11.34], [7.212, 7.344, 11.994], [1.253, 4.799, 7.804], [4.949, 7.139, 14.04], [6.197, 2.484, 21.946], [6.036, 5.988, 19.589], [7.662, 2.482, 23.339], [5.192, 7.762, 20.195], [0.094, 4.562, 20.069], [0.944, 5.985, 21.95], [0.944, 9.489, 21.946], [0.947, 2.488, 21.956], [8.92, 9.498, 21.748], [3.708, 7.738, 23.705], [5.492, 4.131, 20.141], [7.868, 6.646, 15.178], [6.35, 8.977, 18.15], [6.514, 4.23, 23.768], [3.671, 9.499, 21.75], [9.79, 6.625, 15.79], [5.833, 5.802, 13.814], [3.706, 4.236, 23.716], [5.084, 7.733, 22.24], [7.667, 5.982, 23.338], [7.668, 4.759, 19.089], [1.269, 7.737, 23.758], [8.922, 2.486, 21.757], [5.078, 0.735, 22.238], [2.323, 10.059, 16.302], [5.504, 2.27, 17.914], [1.48, 6.098, 18.042], [10.328, 0.738, 22.241], [5.376, 0.527, 20.058], [7.377, 9.432, 19.799], [0.728, 9.377, 19.523], [6.52, 7.733, 23.764], [9.233, 6.112, 19.065], [4.316, 8.398, 18.437], [7.667, 9.486, 23.335], [6.937, 2.806, 19.32], [0.358, 0.792, 20.129], [1.448, 9.785, 14.585], [2.416, 5.985, 23.335], [6.194, 9.484, 21.95], [2.415, 2.486, 23.343], [8.954, 4.237, 23.712], [10.234, 2.502, 15.607], [1.262, 0.735, 23.767], [7.712, 0.307, 16.181], [9.028, 7.347, 17.511], [2.675, 4.29, 19.785], [2.516, 8.22, 19.505], [8.954, 0.734, 23.713], [3.102, 8.201, 16.79], [7.683, 7.265, 19.797], [1.897, 6.067, 19.942], [6.511, 0.735, 23.764], [4.646, 6.378, 18.052], [3.704, 0.738, 23.712], [1.266, 4.239, 23.77], [10.332, 7.738, 22.236], [1.451, 2.753, 19.781], [2.77, 6.219, 16.512], [10.33, 4.234, 22.244], [0.076, 7.461, 20.109], [8.921, 5.988, 21.752], [8.958, 7.739, 23.706], [3.674, 5.983, 21.752], [2.415, 9.49, 23.333], [3.671, 2.49, 21.758], [5.079, 4.231, 22.243], [4.108, 10.327, 17.554], [6.195, 5.981, 21.953], [7.705, 5.232, 13.778], [2.84, 1.506, 19.197], [7.824, 1.014, 19.471], [6.332, 1.889, 15.735], [8.056, 2.682, 17.482], [9.617, 4.953, 17.08], [4.482, 3.961, 11.904], [5.51, 8.173, 15.158], [1.369, 2.833, 16.334], [9.207, 9.475, 18.983], [9.323, 0.813, 17.751], [4.682, 4.405, 10.216], [5.515, 5.957, 10.436], [0.875, 10.032, 17.614], [4.414, 1.11, 18.724], [2.484, 1.543, 16.087], [2.103, 4.309, 15.757], [9.641, 8.55, 14.959], [5.076, 2.191, 13.961], [0.633, 2.632, 17.953], [1.557, 5.646, 13.586], [1.227, 6.839, 15.433], [8.987, 3.58, 16.261], [9.848, 5.292, 14.16], [7.363, 8.604, 16.115]]}, "structure_after_r2SCAN": {"cell_angstrom": [10.5, 10.5, 29.0], "elements": "O O O O Si O Si O O O O O Si O O Si Si Si O Si Si O O O Si O Si O O Si O O O Si O O O O O Si Si O O Si O O O O O Si Si O O O O O O Si Si O Si O O O Si Si O O Si O O Si O Hf Hf O O O O O O O O O O O O Hf O O Hf Hf O O O Hf Hf O O Hf O Hf Hf O Hf Hf Hf Hf O O Hf O Hf O O O O O O O O O O Hf O O O O Hf Hf Hf Hf O O O O Hf O Hf O O Hf O O Ho O O O O Ge O Ho Ge O O Ge O O O O O Ho O Ge O Ho", "tags": "0100111100100001010001101111000100100000111011001000101111110001101011012121122222111221122212221112111211211122221211112111212221121222222121111111111111111111111111", "positions_angstrom": [[7.958, 3.794, 7.59], [6.028, 8.602, 10.059], [5.118, 6.359, 5.29], [9.864, 5.05, 6.04], [2.857, 9.673, 9.535], [1.231, 2.99, 9.989], [4.555, 2.431, 12.363], [6.767, 9.957, 12.126], [9.252, 0.925, 7.742], [0.346, 1.408, 5.609], [5.618, 1.649, 11.4], [6.62, 9.999, 7.604], [1.799, 3.466, 8.553], [5.679, 4.941, 7.379], [5.818, 0.955, 5.431], [1.346, 7.636, 11.266], [1.825, 1.175, 6.286], [6.12, 8.544, 11.692], [1.164, 7.209, 6.497], [4.845, 2.131, 5.982], [5.746, 4.946, 5.746], [6.171, 3.635, 9.635], [8.311, 1.561, 11.959], [1.703, 10.051, 6.292], [1.804, 1.793, 10.961], [7.532, 3.979, 14.873], [7.006, 6.063, 10.812], [4.858, 8.147, 12.62], [5.318, 7.782, 7.62], [0.31, 5.913, 7.071], [3.46, 8.271, 5.945], [3.053, 1.941, 11.968], [8.858, 8.914, 8.771], [5.643, 9.071, 8.553], [2.51, 8.696, 10.808], [2.117, 8.838, 8.371], [7.311, 4.863, 5.282], [4.976, 3.59, 5.23], [1.847, 2.175, 7.574], [2.095, 8.552, 6.772], [9.299, 7.46, 9.308], [0.803, 7.992, 12.816], [7.412, 0.545, 9.749], [9.296, 1.217, 6.112], [7.604, 4.884, 11.715], [3.361, 3.985, 9.047], [4.357, 10.012, 8.871], [9.771, 6.56, 8.097], [7.998, 6.588, 9.681], [6.4, 3.652, 8.063], [5.002, 7.804, 6.02], [8.697, 2.614, 5.536], [-0.02, 7.675, 10.381], [8.28, 0.032, 5.563], [9.896, 0.33, 10.192], [9.776, 10.049, 12.7], [3.434, 6.666, 14.445], [8.803, 0.031, 9.032], [9.743, 0.816, 11.732], [1.877, 6.153, 11.501], [6.719, 10.214, 5.967], [3.318, 1.574, 5.708], [5.481, 2.404, 7.492], [0.569, 1.674, 12.01], [0.239, 9.276, 13.731], [8.514, 4.124, 6.094], [2.215, 0.593, 9.946], [6.064, 8.851, 5.342], [6.996, 0.852, 11.296], [7.169, 7.305, 11.942], [1.253, 4.799, 7.804], [4.9, 7.302, 14.065], [5.929, 2.952, 21.663], [5.818, 6.422, 19.347], [7.394, 2.95, 23.056], [4.946, 8.201, 19.92], [-0.157, 4.995, 19.828], [0.676, 6.453, 21.666], [0.676, 9.957, 21.663], [0.679, 2.956, 21.672], [8.652, 9.966, 21.465], [3.44, 8.206, 23.422], [5.247, 4.574, 19.871], [7.951, 7.241, 14.715], [6.163, 9.422, 17.9], [6.246, 4.698, 23.485], [3.403, 9.967, 21.466], [9.713, 6.993, 15.637], [5.775, 5.95, 13.906], [3.438, 4.704, 23.432], [4.816, 8.201, 21.956], [7.399, 6.449, 23.054], [7.444, 5.182, 18.892], [1.001, 8.205, 23.475], [8.654, 2.953, 21.473], [4.81, 1.203, 21.955], [2.148, 10.444, 16.034], [5.32, 2.716, 17.636], [1.18, 6.588, 17.799], [10.06, 1.206, 21.958], [5.138, 1.053, 19.79], [7.207, 9.876, 19.532], [0.524, 9.829, 19.235], [6.252, 8.2, 23.481], [9.002, 6.511, 18.846], [4.157, 8.84, 18.14], [7.399, 9.954, 23.052], [6.727, 3.224, 19.08], [0.121, 1.236, 19.851], [1.536, 10.1, 14.218], [2.148, 6.453, 23.052], [5.926, 9.952, 21.666], [2.147, 2.954, 23.06], [8.686, 4.704, 23.429], [10.069, 2.821, 15.451], [0.995, 1.203, 23.484], [7.631, 0.688, 16.019], [8.732, 7.712, 17.267], [2.431, 4.799, 19.491], [2.306, 8.661, 19.236], [8.686, 1.202, 23.43], [2.899, 8.599, 16.559], [7.456, 7.711, 19.55], [1.667, 6.586, 19.68], [6.243, 1.203, 23.481], [4.409, 6.781, 17.818], [3.437, 1.206, 23.428], [0.998, 4.707, 23.487], [10.064, 8.206, 21.953], [1.262, 3.227, 19.558], [2.634, 6.585, 16.385], [10.062, 4.702, 21.961], [-0.153, 7.921, 19.842], [8.653, 6.455, 21.469], [8.691, 8.207, 23.422], [3.406, 6.45, 21.469], [2.148, 9.957, 23.05], [3.404, 2.958, 21.474], [4.811, 4.699, 21.96], [3.909, 10.758, 17.292], [5.927, 6.448, 21.67], [7.672, 5.617, 13.577], [2.632, 2.006, 18.889], [7.626, 1.439, 19.24], [6.274, 2.272, 15.59], [7.895, 3.112, 17.283], [9.42, 5.344, 16.934], [4.471, 3.983, 11.844], [5.426, 8.335, 15.195], [1.197, 3.179, 16.168], [9.01, 9.899, 18.688], [9.175, 1.276, 17.54], [4.654, 4.415, 10.164], [5.438, 5.993, 10.331], [0.694, 10.491, 17.347], [4.196, 1.58, 18.421], [2.318, 1.922, 15.859], [1.971, 4.648, 15.651], [9.797, 8.983, 15.013], [4.993, 2.252, 13.889], [0.426, 3.056, 17.762], [1.475, 5.789, 13.563], [1.138, 7.139, 15.22], [8.862, 3.99, 16.031], [9.768, 5.463, 14.178], [7.326, 9.003, 15.946]]}, "notes_on_the_results": {"known_limit": "Where our DFT code holds a lanthanide's 4f shell in the core, it uses pslibrary's PAW files with an added f projector. That projector was set by agreement with VASP, so a repeat in VASP isn't wholly independent. "}, "run_times": ["melt and quench of 2 cells with the learned potential PET-MAD, 64 runs (166 atoms): 2,345 to 5,804 s each on 4 vCPUs (AMD EPYC, Intel Xeon).", "r²SCAN relaxation in our DFT code, 127 runs (166 atoms): 104 to 1,293 s each on 16 vCPUs (AMD EPYC, Intel Xeon).", "HSE06 single point in our DFT code, 4 runs (166 atoms): 643 to 992 s each on 16 vCPUs (AMD EPYC)."]}